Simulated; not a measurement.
{"formula": "Ag2MgSiSe3S", "space_group": "Cm", "property": "point defect", "of": {"defect": "N on S's site"}, "method": {"name": "HSE06 supercell at one k-point, with the atoms held where r²SCAN left them after a search in PBEsol, and corrected for its size", "program": "VASP 6.6.1, with our DFT code for the band gap and the permittivities, and pydefect 0.10.1 for the correction", "known_error": "Only two deep acceptors' levels were checked, which were 0.06 and 0.13 eV deeper than measured; it binds localised holes less deeply than our study in r²SCAN, by up to 2 eV in the widest gaps."}, "notes": ["Charges from +1 to −1 were calculated, in a supercell of 48 atoms whose images lie 10.8 Å apart. There, at one mean-value k-point, away from Γ, VASP relaxed eight defect structures with PBEsol, and then, with r²SCAN, the best at each charge that the defect held. A relaxation stops, often at its first step in the second functional, once it is predicted to gain under 4 meV more in the first or 8 meV in the second, and that gain is counted. One that runs out of steps may have up to 50 meV left. The size correction (after Kumagai and Oba) uses a static permittivity of 8.3 to 8.6 by axis.", "Only the nearest neighbours are listed, so longer bonds may be left out.", "The remaining notes are on the crystal's structure and ground state.", "r²SCAN puts Cu's and Ag's filled d levels too high, so such a compound's gap is typically 0.6 to 1.1 eV too narrow, and can close."], "caution": "Some of these results are doubtful; see the notes after them.", "structure": {"cell": {"a": 7.998, "b": 8.095, "c": 7.183, "beta": 123.52}, "sites": [["Ag", "4b", 0, 0.2327, 0], ["Mg", "2a", 0.4898, 0, 0.482], ["Si", "2a", 1.0006, 0, 0.4858], ["Se", "2a", 0.6573, 0, 0.2548], ["Se", "4b", 0.1082, 0.2273, 0.7121], ["S", "2a", 0.1167, 0, 0.2787]], "relaxed_in": "r²SCAN", "starting_structure": "a calculated one from the Open Quantum Materials Database"}, "values": {"host_band_gap_eV": 1.9, "stable_charges": [0, -1], "further_charges_may_be_stable": true, "transition_levels": [{"charges": "0/-1", "above_valence_band_eV": 0.1, "below_conduction_band_eV": 1.8}]}, "ground_state": {"method": "r²SCAN", "program": "our DFT code", "energy_above_hull_meV_per_atom": 54, "magnetic_order": "none"}, "notes_on_the_results": {"notes": ["VASP then ran HSE06 on four of the defect's structures and on the perfect cell, with the atoms held. Those are the states that were stable in r²SCAN or might become so, and the hybrid hasn't tested any other charge. The valence-band top is the perfect cell's highest level, moved by r²SCAN's step from its k-point to the true top, and the gap of 1.9 eV is HSE06's by our DFT code.", "A carrier is widely spread in the hybrid. In so small a cell its exchange with itself and the size correction then make its level too deep, so that isn't settled.", "A charge of +1 isn't counted, since its last carriers are probably the band's own, which only so small a cell holds near the defect.", "As the Fermi level rises through the gap, the defect's charge seems to go from +1 to 0, then −1. (+1/0) isn't settled, and came out 0.00 eV above the valence-band top and 1.90 eV below the conduction-band bottom. (0/−1) lies 0.10 eV above the valence-band top and 1.80 eV below the conduction-band bottom.", "Counting from the valence-band top, the study from r²SCAN's energies, in the same gap, has (0/−1) at 0.18 eV. That study's energy at a charge of 0 isn't plain r²SCAN's, whose self-interaction tends to spread a carrier. The trapped hole's energy is taken from its orbital, as calculated in the same structure without that carrier.", "At a charge of −1, it has 1 Si at 1.67 Å, 1 Mg at 2.02 Å and 2 Ag at 2.24 Å, where S had 1 Si at 2.15 Å, 1 Mg at 2.49 Å and 2 Ag at 2.52 Å, and lies 0.3 Å off the site. At a charge of 0, with one unpaired electron and 55% of the atoms' spin on one N, it has 1 Si at 1.79 Å, 1 Mg at 2.14 Å and 2 Ag at 2.35 to 2.45 Å, where S had 1 Si at 2.15 Å, 1 Mg at 2.49 Å and 2 Ag at 2.52 Å, and lies 0.3 Å off the site. At a charge of +1, it has 1 Si at 1.69 Å, 1 Mg at 2.04 Å and 2 Ag at 2.22 Å, where S had 1 Si at 2.15 Å, 1 Mg at 2.49 Å and 2 Ag at 2.52 Å, and lies 0.3 Å off the site.", "At a charge of 0, HSE06 leaves a force of 1.4 eV/Å, net of any in the perfect cell, on an atom, so that state might gain up to some tenths of an eV by relaxing. At a charge of +1 a carrier has a wide orbital, which in so small a cell gains up to 0.11 eV too much by exchange with itself, so it may be bound that much less.", "At a charge of +1 at least one starting structure didn't settle, or rearranged the whole cell, and is left out.", "These further numbers aren't settled. Another state at a charge of 0 isn't counted, since a carrier has a wide orbital, which in so small a cell gains too much by exchange with itself. If it is counted, then by HSE06's own states, at +1, 0 and −1, (0/−1) lies 0.24 eV above the valence-band top. The energy of so spread a hole depends on the cell. At its one k-point, the perfect crystal's highest filled level lies 0.12 eV below the valence-band top, and the hole gains up to 0.11 eV by exchange with itself.", "No starting structure put a second hole into the first one's distortion, so a state with two may lie lower than any here, which would deepen its level or add one."]}, "run_times": {"this_property": ["Our DFT code, r²SCAN single point (8 atoms, 60 k-points): 12 s on 4 vCPUs (AMD EPYC).", "Our DFT code, HSE06 single point with band energies (8 atoms, 75 k-points, bands at 1 k-point): 1.7 min on 16 vCPUs (AMD EPYC).", "Our DFT code, r²SCAN single point with band energies (8 atoms, 100 k-points, bands at 4 k-points): 18 s on 4 vCPUs (AMD EPYC).", "Our DFT code, r²SCAN DFPT Γ-point phonons, permittivity and Born charges with their ground state (8 atoms, 128 k-points, further k-points of its own for the field's response): 88 s on 16 vCPUs (AMD EPYC).", "pydefect, finite-size charge corrections, 13 runs: 3 to 4 s each on 4 vCPUs (AMD EPYC), summing to 41 s.", "Its runs, timed or not, include those on the perfect crystal, and the semilocal search for the defect's structures."]}}